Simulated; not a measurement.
{"series": "dissociative adsorption, as the site changes (reaction: SiH₃Cl(g) → SiH₃* + Cl*; crystal: Ge; face: (001)-2×1; cover of the other sites: H; site's atoms: Ge and Sn)", "what_changes": "the site", "about": "These values are gathered from the members' own records, and the series may have further members that aren't given here. A pair of members is compared in the methods that have both. The methods disagree on it if two put it in opposite orders, each by more than any stated margin, and it's otherwise too close to tell if one is within that margin. Signs are counted likewise. A percentage is null where the mean size is within the margin. Agreement between methods doesn't show that they're right.", "quantities": [{"quantity": "the barrier from the lowest earlier minimum on the surface to the saddle, in eV", "methods_and_checks": ["Plane-wave PAW DFT on slabs in the DFT code, with no zero-point terms. A learned potential proposed the structures, r²SCAN+rVV10 converged them, and any other method is a single point on those. This sort of step missed our check against measurements. Against 3 measured activation energies of hydrides' and HCl's sticking on Si(001) and Ge(001), with zero-point terms added and the lowest of our mechanisms for each, r²SCAN+rVV10 was off by 0.33 eV on average (98% of their mean size), and too low in each. On the same structures the error was 0.26 eV (77%) in HSE06-D3(BJ), 0.21 eV (62%) in rev-vdW-DF2, 0.19 eV (57%) in RPBE. An apparent activation energy of sticking is only a rough measure of the saddle's energy from the gas. RPBE has no dispersion term, so can put a state that dispersion binds, as it does a large adsorbed molecule, far too high. The methods' agreement is therefore also counted without it. A value “on a cluster” is a hybrid's on the slab, corrected to the named method on a cluster that is cut from it, and so isn't independent of that hybrid's."], "members": [{"member": "at neighbouring atoms of two dimers in one row (bare Ge and bare Sn)", "r²SCAN+rVV10": 0.5, "HSE06-D3(BJ)": 0.53, "rev-vdW-DF2": 0.6, "RPBE": 0.68, "ωB97M-V on a cluster": 0.63}, {"member": "at the two atoms of one dimer (bare Ge and bare Sn)", "note": "Its own record lists a doubt.", "r²SCAN+rVV10": 0.65, "HSE06-D3(BJ)": 0.73, "rev-vdW-DF2": 0.77, "RPBE": 0.5, "ωB97M-V on a cluster": 0.86}], "agreement": {"margin": 0.03, "all methods but RPBE and ωB97M-V on a cluster": {"on_each_member's_sign": {"agree": 2, "disagree": 0}, "on_each_pair's_order": {"agree": 1, "disagree": 0}}, "all methods": {"on_each_member's_sign": {"agree": 2, "disagree": 0}, "on_each_pair's_order": {"agree": 0, "disagree": 1}}, "HSE06-D3(BJ) against r²SCAN+rVV10": {"on_each_member's_sign": {"agree": 2, "disagree": 0}, "on_each_pair's_order": {"agree": 1, "disagree": 0}, "mean_difference": 0.055, "mean_absolute_difference_as_percent_of_the_mean_size": 9.6, "mean_absolute_difference_in_changes_between_members_as_percent_of_their_mean_size": 33.3}, "rev-vdW-DF2 against r²SCAN+rVV10": {"on_each_member's_sign": {"agree": 2, "disagree": 0}, "on_each_pair's_order": {"agree": 1, "disagree": 0}, "mean_difference": 0.11, "mean_absolute_difference_as_percent_of_the_mean_size": 19.1, "mean_absolute_difference_in_changes_between_members_as_percent_of_their_mean_size": 13.3}, "RPBE against r²SCAN+rVV10": {"on_each_member's_sign": {"agree": 2, "disagree": 0}, "on_each_pair's_order": {"agree": 0, "disagree": 1}, "mean_difference": 0.015, "mean_absolute_difference_as_percent_of_the_mean_size": 28.7, "mean_absolute_difference_in_changes_between_members_as_percent_of_their_mean_size": 220.0}, "ωB97M-V on a cluster against r²SCAN+rVV10": {"on_each_member's_sign": {"agree": 2, "disagree": 0}, "on_each_pair's_order": {"agree": 1, "disagree": 0}, "mean_difference": 0.17, "mean_absolute_difference_as_percent_of_the_mean_size": 29.6, "mean_absolute_difference_in_changes_between_members_as_percent_of_their_mean_size": 53.3}}}, {"quantity": "the largest rise on the whole way from the reactants to the products, any desorption included, in eV", "methods_and_checks": ["Plane-wave PAW DFT on slabs in the DFT code, with no zero-point terms. A learned potential proposed the structures, r²SCAN+rVV10 converged them, and any other method is a single point on those. This sort of step missed our check against measurements. Against 3 measured activation energies of hydrides' and HCl's sticking on Si(001) and Ge(001), with zero-point terms added and the lowest of our mechanisms for each, r²SCAN+rVV10 was off by 0.33 eV on average (98% of their mean size), and too low in each. On the same structures the error was 0.26 eV (77%) in HSE06-D3(BJ), 0.21 eV (62%) in rev-vdW-DF2, 0.19 eV (57%) in RPBE. An apparent activation energy of sticking is only a rough measure of the saddle's energy from the gas. RPBE has no dispersion term, so can put a state that dispersion binds, as it does a large adsorbed molecule, far too high. The methods' agreement is therefore also counted without it. A value “on a cluster” is a hybrid's on the slab, corrected to the named method on a cluster that is cut from it, and so isn't independent of that hybrid's."], "members": [{"member": "at neighbouring atoms of two dimers in one row (bare Ge and bare Sn)", "r²SCAN+rVV10": 0.5, "HSE06-D3(BJ)": 0.53, "rev-vdW-DF2": 0.6, "RPBE": 0.82, "ωB97M-V on a cluster": 0.63}, {"member": "at the two atoms of one dimer (bare Ge and bare Sn)", "note": "Its own record lists a doubt.", "r²SCAN+rVV10": 0.65, "HSE06-D3(BJ)": 0.73, "rev-vdW-DF2": 0.77, "RPBE": 0.76, "ωB97M-V on a cluster": 0.86}], "agreement": {"margin": 0.03, "all methods but RPBE and ωB97M-V on a cluster": {"on_each_member's_sign": {"agree": 2, "disagree": 0}, "on_each_pair's_order": {"agree": 1, "disagree": 0}}, "all methods": {"on_each_member's_sign": {"agree": 2, "disagree": 0}, "on_each_pair's_order": {"agree": 0, "disagree": 1}}, "HSE06-D3(BJ) against r²SCAN+rVV10": {"on_each_member's_sign": {"agree": 2, "disagree": 0}, "on_each_pair's_order": {"agree": 1, "disagree": 0}, "mean_difference": 0.055, "mean_absolute_difference_as_percent_of_the_mean_size": 9.6, "mean_absolute_difference_in_changes_between_members_as_percent_of_their_mean_size": 33.3}, "rev-vdW-DF2 against r²SCAN+rVV10": {"on_each_member's_sign": {"agree": 2, "disagree": 0}, "on_each_pair's_order": {"agree": 1, "disagree": 0}, "mean_difference": 0.11, "mean_absolute_difference_as_percent_of_the_mean_size": 19.1, "mean_absolute_difference_in_changes_between_members_as_percent_of_their_mean_size": 13.3}, "RPBE against r²SCAN+rVV10": {"on_each_member's_sign": {"agree": 2, "disagree": 0}, "on_each_pair's_order": {"agree": 0, "disagree": 1}, "mean_difference": 0.215, "mean_absolute_difference_as_percent_of_the_mean_size": 37.4, "mean_absolute_difference_in_changes_between_members_as_percent_of_their_mean_size": 140.0}, "ωB97M-V on a cluster against r²SCAN+rVV10": {"on_each_member's_sign": {"agree": 2, "disagree": 0}, "on_each_pair's_order": {"agree": 1, "disagree": 0}, "mean_difference": 0.17, "mean_absolute_difference_as_percent_of_the_mean_size": 29.6, "mean_absolute_difference_in_changes_between_members_as_percent_of_their_mean_size": 53.3}}}, {"quantity": "the saddle's energy from the gas, in eV", "methods_and_checks": ["Plane-wave PAW DFT on slabs in the DFT code, with no zero-point terms. A learned potential proposed the structures, r²SCAN+rVV10 converged them, and any other method is a single point on those. This sort of step missed our check against measurements. Against 3 measured activation energies of hydrides' and HCl's sticking on Si(001) and Ge(001), with zero-point terms added and the lowest of our mechanisms for each, r²SCAN+rVV10 was off by 0.33 eV on average (98% of their mean size), and too low in each. On the same structures the error was 0.26 eV (77%) in HSE06-D3(BJ), 0.21 eV (62%) in rev-vdW-DF2, 0.19 eV (57%) in RPBE. An apparent activation energy of sticking is only a rough measure of the saddle's energy from the gas. RPBE has no dispersion term, so can put a state that dispersion binds, as it does a large adsorbed molecule, far too high. The methods' agreement is therefore also counted without it. A value “on a cluster” is a hybrid's on the slab, corrected to the named method on a cluster that is cut from it, and so isn't independent of that hybrid's."], "members": [{"member": "at neighbouring atoms of two dimers in one row (bare Ge and bare Sn)", "r²SCAN+rVV10": 0.03, "HSE06-D3(BJ)": -0.07, "rev-vdW-DF2": 0.19, "RPBE": 0.82, "ωB97M-V on a cluster": 0.03}, {"member": "at the two atoms of one dimer (bare Ge and bare Sn)", "note": "Its own record lists a doubt.", "r²SCAN+rVV10": 0.16, "HSE06-D3(BJ)": 0.1, "rev-vdW-DF2": 0.33, "RPBE": 0.76, "ωB97M-V on a cluster": 0.22}], "agreement": {"margin": 0.03, "all methods but RPBE and ωB97M-V on a cluster": {"on_each_member's_sign": {"agree": 1, "disagree": 1}, "on_each_pair's_order": {"agree": 1, "disagree": 0}}, "all methods": {"on_each_member's_sign": {"agree": 1, "disagree": 1}, "on_each_pair's_order": {"agree": 0, "disagree": 1}}, "HSE06-D3(BJ) against r²SCAN+rVV10": {"on_each_member's_sign": {"agree": 1, "disagree": 0, "too_close_to_tell": 1}, "on_each_pair's_order": {"agree": 1, "disagree": 0}, "mean_difference": -0.08, "mean_absolute_difference_as_percent_of_the_mean_size": 84.2, "mean_absolute_difference_in_changes_between_members_as_percent_of_their_mean_size": 30.8}, "rev-vdW-DF2 against r²SCAN+rVV10": {"on_each_member's_sign": {"agree": 1, "disagree": 0, "too_close_to_tell": 1}, "on_each_pair's_order": {"agree": 1, "disagree": 0}, "mean_difference": 0.165, "mean_absolute_difference_as_percent_of_the_mean_size": 173.7, "mean_absolute_difference_in_changes_between_members_as_percent_of_their_mean_size": 7.7}, "RPBE against r²SCAN+rVV10": {"on_each_member's_sign": {"agree": 1, "disagree": 0, "too_close_to_tell": 1}, "on_each_pair's_order": {"agree": 0, "disagree": 1}, "mean_difference": 0.695, "mean_absolute_difference_as_percent_of_the_mean_size": 731.6, "mean_absolute_difference_in_changes_between_members_as_percent_of_their_mean_size": 146.2}, "ωB97M-V on a cluster against r²SCAN+rVV10": {"on_each_member's_sign": {"agree": 1, "disagree": 0, "too_close_to_tell": 1}, "on_each_pair's_order": {"agree": 1, "disagree": 0}, "mean_difference": 0.03, "mean_absolute_difference_as_percent_of_the_mean_size": 31.6, "mean_absolute_difference_in_changes_between_members_as_percent_of_their_mean_size": 46.2}}}, {"quantity": "the adsorption energy, in eV", "methods_and_checks": ["Plane-wave PAW DFT on slabs in the DFT code, with no zero-point terms. A learned potential proposed the structures, r²SCAN+rVV10 converged them, and any other method is a single point on those. This sort of step missed our check against measurements. Against 3 measured activation energies of hydrides' and HCl's sticking on Si(001) and Ge(001), with zero-point terms added and the lowest of our mechanisms for each, r²SCAN+rVV10 was off by 0.33 eV on average (98% of their mean size), and too low in each. On the same structures the error was 0.26 eV (77%) in HSE06-D3(BJ), 0.21 eV (62%) in rev-vdW-DF2, 0.19 eV (57%) in RPBE. An apparent activation energy of sticking is only a rough measure of the saddle's energy from the gas. RPBE has no dispersion term, so can put a state that dispersion binds, as it does a large adsorbed molecule, far too high. The methods' agreement is therefore also counted without it. A value “on a cluster” is a hybrid's on the slab, corrected to the named method on a cluster that is cut from it, and so isn't independent of that hybrid's."], "members": [{"member": "at neighbouring atoms of two dimers in one row (bare Ge and bare Sn)", "r²SCAN+rVV10": -0.47, "HSE06-D3(BJ)": -0.59, "rev-vdW-DF2": -0.41, "RPBE": 0.14, "ωB97M-V on a cluster": -0.6}, {"member": "at the two atoms of one dimer (bare Ge and bare Sn)", "note": "Its own record lists a doubt.", "r²SCAN+rVV10": -0.49, "HSE06-D3(BJ)": -0.63, "rev-vdW-DF2": -0.43, "RPBE": 0.27, "ωB97M-V on a cluster": -0.64}], "agreement": {"margin": 0.03, "all methods but RPBE and ωB97M-V on a cluster": {"on_each_member's_sign": {"agree": 2, "disagree": 0}, "on_each_pair's_order": {"agree": 0, "disagree": 0, "too_close_to_tell": 1}}, "all methods": {"on_each_member's_sign": {"agree": 0, "disagree": 2}, "on_each_pair's_order": {"agree": 0, "disagree": 1}}, "HSE06-D3(BJ) against r²SCAN+rVV10": {"on_each_member's_sign": {"agree": 2, "disagree": 0}, "on_each_pair's_order": {"agree": 0, "disagree": 0, "too_close_to_tell": 1}, "mean_difference": -0.13, "mean_absolute_difference_as_percent_of_the_mean_size": 27.1, "mean_absolute_difference_in_changes_between_members_as_percent_of_their_mean_size": null}, "rev-vdW-DF2 against r²SCAN+rVV10": {"on_each_member's_sign": {"agree": 2, "disagree": 0}, "on_each_pair's_order": {"agree": 0, "disagree": 0, "too_close_to_tell": 1}, "mean_difference": 0.06, "mean_absolute_difference_as_percent_of_the_mean_size": 12.5, "mean_absolute_difference_in_changes_between_members_as_percent_of_their_mean_size": null}, "RPBE against r²SCAN+rVV10": {"on_each_member's_sign": {"agree": 0, "disagree": 2}, "on_each_pair's_order": {"agree": 0, "disagree": 0, "too_close_to_tell": 1}, "mean_difference": 0.685, "mean_absolute_difference_as_percent_of_the_mean_size": 142.7, "mean_absolute_difference_in_changes_between_members_as_percent_of_their_mean_size": null}, "ωB97M-V on a cluster against r²SCAN+rVV10": {"on_each_member's_sign": {"agree": 2, "disagree": 0}, "on_each_pair's_order": {"agree": 0, "disagree": 0, "too_close_to_tell": 1}, "mean_difference": -0.14, "mean_absolute_difference_as_percent_of_the_mean_size": 29.2, "mean_absolute_difference_in_changes_between_members_as_percent_of_their_mean_size": null}}}, {"quantity": "the reaction energy, in eV", "methods_and_checks": ["Plane-wave PAW DFT on slabs in the DFT code, with no zero-point terms. A learned potential proposed the structures, r²SCAN+rVV10 converged them, and any other method is a single point on those. This sort of step missed our check against measurements. Against 3 measured activation energies of hydrides' and HCl's sticking on Si(001) and Ge(001), with zero-point terms added and the lowest of our mechanisms for each, r²SCAN+rVV10 was off by 0.33 eV on average (98% of their mean size), and too low in each. On the same structures the error was 0.26 eV (77%) in HSE06-D3(BJ), 0.21 eV (62%) in rev-vdW-DF2, 0.19 eV (57%) in RPBE. An apparent activation energy of sticking is only a rough measure of the saddle's energy from the gas. RPBE has no dispersion term, so can put a state that dispersion binds, as it does a large adsorbed molecule, far too high. The methods' agreement is therefore also counted without it. A value “on a cluster” is a hybrid's on the slab, corrected to the named method on a cluster that is cut from it, and so isn't independent of that hybrid's."], "members": [{"member": "at neighbouring atoms of two dimers in one row (bare Ge and bare Sn)", "r²SCAN+rVV10": -1.67, "HSE06-D3(BJ)": -1.83, "rev-vdW-DF2": -1.28, "RPBE": -0.87, "ωB97M-V on a cluster": -1.8}, {"member": "at the two atoms of one dimer (bare Ge and bare Sn)", "note": "Its own record lists a doubt.", "r²SCAN+rVV10": -1.48, "HSE06-D3(BJ)": -1.6, "rev-vdW-DF2": -1.11, "RPBE": -0.71, "ωB97M-V on a cluster": -1.56}], "agreement": {"margin": 0.03, "all methods but RPBE and ωB97M-V on a cluster": {"on_each_member's_sign": {"agree": 2, "disagree": 0}, "on_each_pair's_order": {"agree": 1, "disagree": 0}}, "all methods": {"on_each_member's_sign": {"agree": 2, "disagree": 0}, "on_each_pair's_order": {"agree": 1, "disagree": 0}}, "HSE06-D3(BJ) against r²SCAN+rVV10": {"on_each_member's_sign": {"agree": 2, "disagree": 0}, "on_each_pair's_order": {"agree": 1, "disagree": 0}, "mean_difference": -0.14, "mean_absolute_difference_as_percent_of_the_mean_size": 8.9, "mean_absolute_difference_in_changes_between_members_as_percent_of_their_mean_size": 21.1}, "rev-vdW-DF2 against r²SCAN+rVV10": {"on_each_member's_sign": {"agree": 2, "disagree": 0}, "on_each_pair's_order": {"agree": 1, "disagree": 0}, "mean_difference": 0.38, "mean_absolute_difference_as_percent_of_the_mean_size": 24.1, "mean_absolute_difference_in_changes_between_members_as_percent_of_their_mean_size": 10.5}, "RPBE against r²SCAN+rVV10": {"on_each_member's_sign": {"agree": 2, "disagree": 0}, "on_each_pair's_order": {"agree": 1, "disagree": 0}, "mean_difference": 0.785, "mean_absolute_difference_as_percent_of_the_mean_size": 49.8, "mean_absolute_difference_in_changes_between_members_as_percent_of_their_mean_size": 15.8}, "ωB97M-V on a cluster against r²SCAN+rVV10": {"on_each_member's_sign": {"agree": 2, "disagree": 0}, "on_each_pair's_order": {"agree": 1, "disagree": 0}, "mean_difference": -0.105, "mean_absolute_difference_as_percent_of_the_mean_size": 6.7, "mean_absolute_difference_in_changes_between_members_as_percent_of_their_mean_size": 26.3}}}]}